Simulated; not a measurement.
{"material": "Fd-3m YIr₂(111) on P6₃/mmc PdTe(0001)", "family": "joints between two conductors", "design": {"substrate": "PdTe", "film": "YIr2", "fit": 1}, "method": "One abrupt interface between two stoichiometric slabs in vacuum, at 0 K, with the film strained to the substrate. Indices are on the axes of each space group's standard setting. Each crystal was relaxed beforehand in r²SCAN+rVV10 in VASP. The learned potential PET-MAD ranked its faces and endings, and with D3 chose the arrangement, and but for magnetic metals and some other magnets set the film's thinning and inner displacements and each slab's far face, which DFT holds as they are. r²SCAN+rVV10 in our DFT code (PAW, 480 eV, dipole correction) relaxed up to 6 Å on each side of the interface, and the same atoms of each slab alone, for up to three pairs of endings. The values are those of the pair with the highest work of separation less the cost of its two cuts, which is the potential's less what the bare slabs gain in DFT. That pair's bare film is then compared, by its shape, with a table, made once beforehand, of the substrates that this library's calculations relaxed for the same cut of its face. Here the most like of them lies clearly above the lowest in a cell that tiles this one, of those with no more paired anions. So the film is also started from that lowest slab, strained to fit, and relaxed and run in the same way as the search's. It ends 0.16 J/m² lower, so the work of separation, the film's bare levels and the contact potential are that film's.", "check_against_measurements": {"summary": "The works were compared with published values for 30 pairs. The 6 pairs of solid elements, whose values rest on estimated surface energies, were 0.27 J/m² off (root mean square), but the 24 of a metal on a carbide, nitride or boride, mostly measured as liquid drops and then raised by 28% (the median by which the solid metals' calculated surface energies exceed their liquids' measured surface tensions), were 1.3 J/m² too high on average, and their differences hardly beat predicting none (1.15 against 1.26 J/m²). The work functions of 41 faces, nearly all of elements, were 0.31 eV off, and 0.11 eV too low on average. Works between other compounds, and the distance, are unchecked. About a fifth of the library was added after this comparison: most of its magnets, ordered alloys and semimetals, every crystal of over 24 atoms, and those with Pr, Nd or a noble gas.", "properties": {"work of separation": {"bar": "missed, with an error in a change of 1.18 J/m², against a bar of 0.45 and 1.44 for predicting no change", "least_change_taken_as_resolved": "1.45 J/m²"}, "contact potential": {"bar": "missed, with an error in a change of 0.41 eV, against a bar of 0.30 and 0.82 for predicting no change", "least_change_taken_as_resolved": "0.45 eV"}}}, "warnings": ["Nothing tests how far the two crystals would react in time, or whether this interface could be grown. Other faces, endings or oxygen contents can give very different values."], "caution": "Some of these results are doubtful; see the notes after them.", "substrate": {"formula": "PdTe", "space_group": "P6_3/mmc", "lattice_lengths_A": [4.17, 4.17, 5.708], "face": "(0001)", "cells_in_the_ending": 1, "outer_planes_before_relaxing": "Pd, Te at 1.4 Å, Pd at 2.9 Å", "on_the_relaxed_bare_face": "each element's outermost atom lies at a depth of 0.0 Å for Te and 0.2 Å for Pd", "bare_work_function_eV": 4.82}, "film": {"formula": "YIr2", "space_group": "Fd-3m", "lattice_lengths_A": [7.514, 7.514, 7.514], "face": "(111)", "cells_in_the_ending": 1, "outer_planes_before_relaxing": "Ir, Y at 0.5 Å, Ir₃ at 2.2 Å", "on_the_relaxed_bare_face": "each element's outermost atom lies at a depth of 0.0 Å for Ir and 0.3 Å for Y", "note": "The lattice lengths are the unstrained crystal's, and the bare levels the strained film's.", "bare_work_function_eV": 3.94}, "fit": "4 cells of YIr₂(111) on 7 of PdTe(0001), with [01-1] along [5-4-10], in 105.4 Å² and 142 atoms; the film is strained by +3.8% and +3.8% in the plane and −2.7% along its normal", "values": {"work_of_separation_J_per_m2": 2.7, "shortest_distance_across_A": 2.53, "contact_potential_eV": -0.87}, "standard_errors": {}, "definitions": {"work_of_separation_J_per_m2": "The energy to part the interface into two relaxed slabs, with the film still strained.", "shortest_distance_across_A": "The shortest distance between an atom of the substrate and one of the film.", "contact_potential_eV": "The film's work function less the substrate's, on the bare faces that join."}, "search": ["the learned potential PET-MAD, with D3's dispersion, relaxed 96 placings of 6 pairs of endings, and has a work of separation of 2.94 J/m² for this one, against its own bare slabs", "PdTe ends, before relaxing and in one cell of its face, in Pd, Te at 1.4 Å, Pd at 2.9 Å", "YIr₂ ends, before relaxing and in one cell of its face, in Ir, Y at 0.5 Å, Ir₃ at 2.2 Å"], "other_endings": ["with YIr₂ ending in Y, Ir at 0.5 Å, Y at 1.1 Å, Ir₃ at 2.7 Å, the search's own cells rank 0.10 J/m² behind in the same DFT, and that pair was taken no further", "with YIr₂ ending in Y, Ir₃ at 1.6 Å, the search's own cells rank 0.36 J/m² behind in the same DFT, and that pair was taken no further"], "bonding": "shortest distance across 2.53 Å (Ir–Te, the film's atom first); contacts within 1.17 times their covalent radii and 0.7 Å of both atoms' shortest: Ir–Te 5.7 per nm² at 2.53–2.94 Å, Ir–Pd 20.9 per nm² at 2.64–3.17 Å, Y–Te 2.8 per nm² at 2.97–3.25 Å, Y–Pd 12.3 per nm² at 3.01–3.56 Å", "structure": {"cell_A": [[-2.085, 10.834, 0.0], [-8.34, -7.223, 0.0], [0.0, 0.0, 40.32]], "symbols": "Te Pd Te Pd Te Pd Te Pd Te Pd Te Pd Te Pd Te Pd Te Pd Te Pd Te Pd Te Pd Te Pd Te Pd Te Pd Te Pd Te Pd Te Pd Te Pd Te Pd Te Pd Te Pd Te Pd Te Pd Te Pd Te Pd Te Pd Te Pd Te Pd Te Pd Te Pd Te Pd Te Pd Te Pd Te Pd Y Ir Ir Ir Y Ir Y Ir Ir Ir Y Ir Y Ir Ir Ir Y Ir Y Ir Ir Ir Y Ir Y Ir Ir Ir Y Ir Y Ir Ir Ir Y Ir Y Ir Ir Ir Y Ir Y Ir Ir Ir Y Ir Y Ir Ir Ir Y Ir Y Ir Ir Ir Y Ir Y Ir Ir Ir Y Ir Y Ir Ir Ir Y Ir", "substrate_atoms": 70, "positions_from_the_learned_potential_A": [[-4.17, -2.42, 7.35], [-6.26, -3.62, 8.62], [-6.25, -1.21, 10.04], [-6.26, -3.62, 11.49], [-4.17, -2.41, 12.92], [-6.26, -3.61, 14.35], [-6.33, -1.23, 15.77], [-6.42, -3.57, 17.3], [-4.81, -2.11, 18.92], [-7.1, -3.55, 20.79], [-6.26, 1.2, 7.35], [-8.34, -0.01, 8.62], [-8.34, 2.4, 10.04], [-8.35, -0.01, 11.49], [-6.26, 1.2, 12.92], [-8.34, 0.0, 14.35], [-8.31, 2.39, 15.77], [-8.35, -0.14, 17.22], [-6.7, 0.83, 19.19], [-8.36, 1.88, 20.9], [-2.09, 1.2, 7.35], [-4.17, -0.01, 8.62], [-4.17, 2.4, 10.04], [-4.18, -0.01, 11.49], [-2.08, 1.2, 12.92], [-4.17, 0.0, 14.35], [-4.23, 2.36, 15.68], [-4.2, -0.15, 17.11], [-2.51, 1.33, 19.27], [-2.95, -0.37, 21.1], [-4.17, 4.81, 7.35], [-6.26, 3.6, 8.62], [-6.25, 6.01, 10.04], [-6.26, 3.61, 11.49], [-4.17, 4.82, 12.92], [-6.26, 3.61, 14.35], [-6.31, 6.19, 15.74], [-6.45, 3.89, 17.07], [-4.37, 5.0, 18.57], [-4.71, 2.32, 18.35], [-8.34, 4.81, 7.35], [-2.09, 10.82, 8.62], [-8.34, -4.82, 10.04], [-2.09, 10.83, 11.49], [-8.34, 4.82, 12.92], [0.0, 0.0, 14.35], [-8.42, -4.89, 15.85], [-10.29, 3.45, 17.32], [-8.19, 4.87, 18.79], [-8.52, -4.98, 18.64], [-8.34, -2.42, 7.35], [-2.09, 3.6, 8.62], [-2.08, 6.01, 10.04], [-2.09, 3.61, 11.49], [-8.34, -2.41, 12.92], [-2.08, 3.61, 14.35], [-2.07, 6.0, 15.72], [-2.34, 3.68, 17.25], [-8.84, -2.42, 18.92], [-3.74, 5.45, 20.99], [-2.09, 8.42, 7.35], [-4.17, 7.21, 8.62], [-2.08, -1.21, 10.04], [-4.18, 7.22, 11.49], [-2.08, 8.43, 12.92], [-4.17, 7.22, 14.35], [-2.03, -1.21, 15.89], [-4.05, 7.23, 17.11], [-1.83, 8.44, 18.85], [-2.2, -1.39, 18.69], [-7.07, -3.65, 32.97], [-4.41, 8.08, 31.6], [-6.57, 6.21, 31.6], [-5.02, -1.81, 31.6], [-7.08, -3.66, 29.88], [-3.95, -3.06, 29.57], [-7.08, 4.76, 28.99], [-5.52, -3.36, 27.41], [-7.6, -5.17, 27.41], [-4.99, 6.57, 27.41], [-7.08, 4.76, 25.76], [-7.07, -3.68, 25.31], [-3.96, -3.05, 24.75], [-8.61, -3.99, 23.17], [-6.56, -2.18, 23.15], [-6.06, -4.84, 23.14], [-3.84, -3.31, 21.48], [-7.19, 4.72, 21.12], [-3.95, 5.38, 32.97], [-7.54, -0.95, 31.6], [-1.36, 4.41, 31.6], [-1.89, 7.22, 31.6], [-3.95, 5.36, 29.88], [-9.16, -1.26, 29.57], [-1.86, 2.96, 28.99], [-2.39, 5.66, 27.41], [-4.47, 3.86, 27.41], [-8.12, -2.46, 27.41], [-1.86, 2.94, 25.76], [-3.95, 5.35, 25.32], [-9.15, -1.27, 24.77], [-5.49, 5.0, 23.16], [-3.39, 6.84, 23.25], [-2.91, 4.11, 23.17], [-9.09, -1.1, 21.57], [-1.74, 3.15, 21.04], [-8.12, 1.77, 32.97], [-3.37, 2.67, 31.6], [-5.53, 0.8, 31.6], [-6.06, 3.61, 31.6], [-8.12, 1.75, 29.88], [-4.99, 2.35, 29.57], [-6.03, -0.65, 28.99], [-6.56, 2.05, 27.41], [-8.64, 0.25, 27.41], [-3.95, 1.15, 27.41], [-6.05, -0.65, 25.77], [-8.12, 1.71, 25.3], [-5.0, 2.35, 24.71], [-9.72, 1.5, 23.22], [-7.58, 3.24, 23.19], [-7.05, 0.59, 23.09], [-4.95, 2.43, 21.41], [-5.85, -0.86, 21.04], [-2.9, -0.03, 32.97], [-8.58, 4.47, 31.6], [-2.4, 9.82, 31.6], [-0.85, 1.8, 31.6], [-2.91, -0.05, 29.88], [-8.12, -6.68, 29.57], [-2.91, 8.37, 28.99], [-1.35, 0.25, 27.41], [-3.43, -1.56, 27.41], [-9.16, 2.96, 27.41], [-2.9, 8.38, 25.84], [-2.94, -0.01, 25.31], [-8.12, -6.68, 24.7], [-4.53, -0.3, 23.22], [-2.38, 1.44, 23.09], [-1.84, -1.31, 23.3], [-8.22, -6.57, 21.37], [-2.98, 8.34, 21.14]], "relaxed_positions_A": [[-4.17, -2.42, 7.35], [-6.26, -3.62, 8.62], [-6.25, -1.21, 10.04], [-6.26, -3.62, 11.49], [-4.17, -2.41, 12.92], [-6.26, -3.61, 14.35], [-6.34, -1.25, 15.77], [-6.36, -3.66, 17.26], [-4.89, -2.12, 18.93], [-7.16, -3.42, 20.82], [-6.26, 1.2, 7.35], [-8.34, -0.01, 8.62], [-8.34, 2.4, 10.04], [-8.35, -0.01, 11.49], [-6.26, 1.2, 12.92], [-8.34, 0.0, 14.35], [-8.34, 2.4, 15.78], [-8.37, -0.21, 17.24], [-6.69, 0.8, 19.18], [-8.32, 1.85, 20.94], [-2.09, 1.2, 7.35], [-4.17, -0.01, 8.62], [-4.17, 2.4, 10.04], [-4.18, -0.01, 11.49], [-2.08, 1.2, 12.92], [-4.17, 0.0, 14.35], [-4.23, 2.35, 15.7], [-4.2, -0.2, 17.12], [-2.47, 1.3, 19.28], [-2.96, -0.34, 21.15], [-4.17, 4.81, 7.35], [-6.26, 3.6, 8.62], [-6.25, 6.01, 10.04], [-6.26, 3.61, 11.49], [-4.17, 4.82, 12.92], [-6.26, 3.61, 14.35], [-6.3, 6.18, 15.75], [-6.45, 3.84, 17.09], [-4.36, 4.95, 18.52], [-4.69, 2.28, 18.39], [-8.34, 4.81, 7.35], [-2.09, 10.82, 8.62], [-8.34, -4.82, 10.04], [-2.09, 10.83, 11.49], [-8.34, 4.82, 12.92], [0.0, 0.0, 14.35], [-8.43, -4.9, 15.86], [-10.36, 3.5, 17.29], [-8.13, 4.87, 18.83], [-8.46, -4.97, 18.74], [-8.34, -2.42, 7.35], [-2.09, 3.6, 8.62], [-2.08, 6.01, 10.04], [-2.09, 3.61, 11.49], [-8.34, -2.41, 12.92], [-2.08, 3.61, 14.35], [-2.08, 6.02, 15.72], [-2.34, 3.64, 17.2], [-8.96, -2.43, 18.94], [-3.8, 5.42, 20.97], [-2.09, 8.42, 7.35], [-4.17, 7.21, 8.62], [-2.08, -1.21, 10.04], [-4.18, 7.22, 11.49], [-2.08, 8.43, 12.92], [-4.17, 7.22, 14.35], [-2.06, -1.24, 15.94], [-4.07, 7.19, 17.13], [-1.81, 8.54, 18.9], [-2.26, -1.48, 18.8], [-7.07, -3.64, 32.98], [-4.41, 8.09, 31.61], [-6.57, 6.22, 31.61], [-5.02, -1.8, 31.61], [-7.07, -3.66, 29.89], [-3.94, -3.06, 29.58], [-7.07, 4.77, 29.0], [-5.51, -3.36, 27.42], [-7.59, -5.16, 27.42], [-4.98, 6.58, 27.42], [-7.07, 4.76, 25.77], [-7.04, -3.65, 25.32], [-3.96, -3.06, 24.76], [-8.59, -4.0, 23.19], [-6.56, -2.14, 23.21], [-6.08, -4.86, 23.17], [-3.8, -3.3, 21.44], [-7.12, 4.78, 21.14], [-3.94, 5.39, 32.98], [-7.54, -0.94, 31.61], [-1.36, 4.42, 31.61], [-1.89, 7.23, 31.61], [-3.94, 5.37, 29.89], [-9.16, -1.25, 29.58], [-1.86, 2.97, 29.0], [-2.38, 5.67, 27.42], [-4.47, 3.87, 27.42], [-8.11, -2.45, 27.42], [-1.86, 2.95, 25.77], [-3.94, 5.37, 25.34], [-9.15, -1.26, 24.8], [-5.47, 5.0, 23.19], [-3.37, 6.86, 23.25], [-2.91, 4.14, 23.19], [-9.12, -1.06, 21.57], [-1.76, 3.14, 21.09], [-8.11, 1.78, 32.98], [-3.37, 2.67, 31.61], [-5.53, 0.8, 31.61], [-6.06, 3.61, 31.61], [-8.11, 1.76, 29.89], [-4.99, 2.36, 29.58], [-6.03, -0.65, 29.0], [-6.55, 2.06, 27.42], [-8.64, 0.25, 27.42], [-3.94, 1.16, 27.42], [-6.05, -0.63, 25.81], [-8.11, 1.73, 25.32], [-4.99, 2.36, 24.73], [-9.71, 1.51, 23.26], [-7.59, 3.28, 23.21], [-7.02, 0.6, 23.14], [-4.95, 2.42, 21.4], [-5.85, -0.83, 21.05], [-2.9, -0.03, 32.98], [-8.58, 4.48, 31.61], [-2.4, 9.83, 31.61], [-0.85, 1.81, 31.61], [-2.9, -0.05, 29.89], [-8.11, -6.67, 29.58], [-2.9, 8.38, 29.0], [-1.34, 0.25, 27.42], [-3.42, -1.55, 27.42], [-9.15, 2.96, 27.42], [-2.9, 8.38, 25.85], [-2.95, -0.06, 25.33], [-8.12, -6.66, 24.73], [-4.54, -0.29, 23.27], [-2.38, 1.47, 23.14], [-1.78, -1.27, 23.33], [-8.18, -6.6, 21.35], [-3.01, 8.37, 21.16]], "largest_force_eV_per_A": 0.055}, "notes_on_the_results": {"warnings": ["The joined cell has rearranged, moving an atom of Pd in PdTe by 2.7 Å, and another search could end elsewhere.", "The crystals have begun to react or mix, and the values include that. These atoms have lost at least half of their shortest bonds to their own crystal, and are bonded to the other: 2 Pd of PdTe (from Te to Ir).", "Alone, the slab of PdTe has rearranged, moving an atom of Pd by 2.9 Å. Its bare levels are that slab's, and the work is measured against it.", "Alone, the slab of YIr₂ has rearranged, moving an atom of Ir by 2.6 Å. Its bare levels are that slab's, and the work is measured against it.", "The joined cell is the search's own, and wasn't started again from the lower bare film, so it may not be the lowest. A lower one would have a higher work, and could have another line-up and dipole.", "The comparison with measurements had each search's own bare slabs and joined cell, so it doesn't test a work that is found this way."]}, "run_times": ["structure search with the learned potential PET-MAD and D3 (142 atoms): 604 s on 16 vCPUs (AMD EPYC).", "r²SCAN+rVV10 relaxation of a slab in our DFT code, 7 runs (70 to 142 atoms): 126 to 508 s each on 16 vCPUs (AMD EPYC).", "r²SCAN+rVV10 single point of a slab in our DFT code, 3 runs (142 atoms): 250 to 647 s each on 60 vCPUs (Intel Xeon).", "r²SCAN+rVV10 single point of a slab in our DFT code, 4 runs (70 to 72 atoms): 107 to 124 s each on 16 vCPUs (AMD EPYC).", "r²SCAN+rVV10 relaxation of the film that starts from the table's slab in our DFT code (72 atoms): 481 s on 16 vCPUs (Intel Xeon).", "r²SCAN+rVV10 single point of the film that starts from the table's slab in our DFT code (72 atoms): 75 s on 16 vCPUs (Intel Xeon)."]}